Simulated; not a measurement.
{"formula": "SmIr2B2", "space_group": "Fddd", "property": "plasma frequency and Fermi velocity", "method": {"name": "r²SCAN", "program": "Our DFT code and BoltzTraP2 26.3.1", "known_error": "In our tests on 28 metals, its plasma frequencies missed the measured ones by 13% in the median and were mostly too high, most of all in the magnets Fe and FeSn, at 1.7 and 2.6 times the measured."}, "notes": ["BoltzTraP2 interpolated the bands from 1632 irreducible k-points. The sums over the Fermi surface are at 300 K, without spin–orbit coupling. The plasma frequency is Drude's, unscreened. All electrons are taken to have one mean free path λ, which isn't calculated. Correlations that make electrons heavier are left out.", "The remaining notes are on the crystal's structure and ground state.", "Sm is calculated as trivalent, with its 4f electrons held in the core, so their moment and levels are left out. Its PAW file is pslibrary's, regenerated with an added f projector that was set by agreement with VASP.", "The ground state's values with spin–orbit coupling are our DFT code's without it, plus the changes that VASP finds in r²SCAN, since our DFT code can't add it with our PAW files that hold 4f electrons in the core."], "values": {"plasma_frequency_eV": 4.03, "rms_fermi_velocity_1e5_m_per_s": 4.73, "resistivity_times_mean_free_path_1e-16_ohm_m2": 15.7, "lowest_plasma_frequency_eV": 3.42, "highest_plasma_frequency_eV": 4.97, "resistivity_times_mean_free_path_along_best_axis_1e-16_ohm_m2": 10.8, "resistivity_times_mean_free_path_along_worst_axis_1e-16_ohm_m2": 21.4}, "structure": {"origin_choice": 2, "cell": {"a": 5.98, "b": 9.329, "c": 10.621}, "sites": [["Sm", "8a", 0.125, 0.125, 0.125], ["Ir", "16g", 0.125, 0.125, 0.4954], ["B", "16f", 0.125, 0.445, 0.125]], "relaxed_in": "r²SCAN", "starting_structure": "a calculated one from the Materials Project"}, "ground_state": {"method": "r²SCAN", "program": "our DFT code", "energy_above_hull_meV_per_atom": 0, "magnetic_order_without_4f_moments": "none"}, "notes_on_the_results": {"notes": ["The plasma frequency is 4.97 eV along a, 3.52 along b and 3.42 along c, with a root mean square of 4.03. On their own k-mesh, these sums have 0.41 states per eV and atom at the Fermi level.", "The resistivity times λ is 10.8 × 10⁻¹⁶ Ω m² along a, 19.3 along b and 21.4 along c, with a harmonic mean of 15.7."]}, "run_times": {"this_property": ["Our DFT code, r²SCAN single point with band energies, 7 runs (10 atoms, 7×7×7 k-mesh): from 8 s (bands at 99 k-points) to 33 s (bands at 1,632 k-points) on 16 vCPUs (AMD EPYC), summing to 1.9 min.", "BoltzTraP2, band interpolation and Boltzmann transport, 4 runs (10 atoms, 5 bands): from 4 s (99 irreducible k-points) to 19 s (1,632 irreducible k-points) on 4 vCPUs (AMD EPYC), summing to 35 s.", "Together these used 33 vCPU-minutes."]}}